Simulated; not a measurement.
{"what": "The least recoil energy that knocks Ga off a surface, as in sputtering and in the ion step of plasma atomic layer etching", "surface": "a rearranged form of fluorinated β-Ga₂O₃(010), with terminal F and bridging F", "kick": "It's given to the Ga atom, along the outward normal.", "series": "Other records change the material, its ending, the modifier, its coverage, the kicked atoms or the angle.", "method": "Born–Oppenheimer molecular dynamics in plane-wave PAW DFT, with r²SCAN in VASP, a cutoff of 400 eV and no dipole correction. It has Γ alone, Gaussian smearing of 0.08 eV, whose free energy it follows, and the PAW files F, Ga_d and O.", "search": "The kicked atoms are given one common velocity, and the rest start still, at 0 K. Velocity Verlet moves them on VASP's forces, with no thermostat and a time step that keeps each move under about 0.1 Å. As bonds stretch, the electrons are solved again from spin-polarised starts, and a lower state is taken. A trial near the threshold then goes back to about where that state became the lower. The energy that it still gains is added to the outward motion of the kicked atoms and their ligands. A trial ends once the leading atom has turned back, or has come clear, with whatever it carries, by 2.5 Å more than the covalent radii's sum and at least 4 Å, or by 0.8 Å less once it's over the whole slab and pulled by under 0.2 eV/Å. One that does neither in 1.6 ps or 700 steps, or that nears the slab's next image, counts as not leaving. One that is clear counts as leaving if it has energy to spare. That is its kinetic energy along the normal, less the binding that remains and the numerical drift of the total energy, of which a hot molecule, or one with atoms that weren't kicked, is charged only its rise's share. The binding comes from the slab and the fragment calculated apart, each neutral and as it stands. Kicks are tried until one that takes it off and one that doesn't lie within 6%. That assumes that a stronger kick never does less, which can fail where the atom runs into others or can take them with it. Where that seemed likely, a weaker kick was tried too.", "limits": "This is one site and one direction, and counts only the first flight. What leaves is taken to be neutral, and the electrons stay in their lowest state that was found. Their total spin is free to change, which a real flight may be too quick for, and would then cost more. There are no vibrations, which would spread the threshold, and no spin–orbit coupling, which would lower it for a heavy open-shell atom. It isn't the ion energy at which sputtering begins, since an ion passes on only part of its energy, and that has to be turned outwards.", "check_against_measurements": "Three thresholds in r²SCAN were checked against electron-beam damage. A threshold's largest part is the energy to free an atom, which was checked by 24 elements' cohesive energies, without zero-point or spin–orbit terms. In r²SCAN those are a mean of 0.36 eV (6%) off, and the differences between elements 0.51 eV (25%), of which 94% have the right sign. The three thresholds meet the marks that were set beforehand, and those differences miss theirs, of 20%. Neither check has a surface of this sort, so it's unchecked.", "slab": "Ga₄₈F₃₂O₅₆, over 137 Å². The slab was cut from the bulk crystal, with 6 planes, of which the lowest 2 are held. Some of the top layer's O were each exchanged for two F, at places that were sought with the learned potential PET-MAD and ranked in r²SCAN+rVV10. Its back has the same ending, which is held too. All that, and any count in its name, describes the surface as it was first made. A further search with nothing added, on learned potentials and then in DFT, found a rearranged form, which is the start here. Its energy against the first, in eV a cell, is -0.71 in r²SCAN+rVV10, -0.22 in RPBE and -0.39 in rev-vdW-DF2. Back bonds broken: 4 Ga–O and 4 Ga–F. New ones: 7 Ga–O and 4 Ga–F. A real surface needn't have this form. Its lattice is r²SCAN+rVV10's, from our DFT code. Its free atoms were relaxed in r²SCAN in VASP, to a largest force of 0.04 eV/Å.", "threshold_in_r²SCAN": {"eV": 12.0, "between_eV": [11.88, 12.53], "found": "where the spare energy vanishes, by interpolation", "the_Ga_leaves_just_above_it_as": "GaF₃"}, "the_kicked_atoms": {"about": "In r²SCAN, before the kick. Bonds are judged by distance, up to 1.25 times the covalent radii's sum, but none is counted between a compound's cations, and only one for an H on a non-metal. Bader's charges scatter by about 0.1 e between like atoms.", "kicked_mass_Da": 69.7, "depth_of_the_Ga_under_the_highest_atom_Å": 1.57, "bonds_to_the_rest_Å": {"Ga–O": [2.0, 2.01], "Ga–F": [1.87, 1.89, 1.9, 1.92]}, "in_the_way": "Going straight, a kicked Ga would pass 1.41 Å from F 131. They're 1.87 Å apart at rest, and their covalent radii sum to 1.79. That atom is carried off too.", "Bader_charges_e": {"the_kicked_Ga": 2.1, "mean_of_the_atoms_that_hold_it": {"F": -0.73, "O": -1.31}}, "the_slab's_gap_on_these_k_points_eV": 3.38}, "frozen_removal_energy": {"about": "The energy to take the kicked atoms far away with every atom frozen, theirs and the slab's, as single points on the r²SCAN structure. The slab and the free atoms are each neutral, and each the lowest that a few starting spins led to. The other methods start from r²SCAN's electronic states, and only rVV10 has long-range dispersion. Nothing relaxes, so it's more than a desorption energy.", "eV": {"r²SCAN": 15.52, "r²SCAN+rVV10": 15.77, "PBEsol": 14.81, "RPBE": 12.82, "HSE06": 16.32}, "the_methods": "agree that it costs energy", "spread_eV": 3.5, "spread_%_of_r²SCAN's": 22.6, "moments_in_r²SCAN_μB": {"free Ga": 1, "the slab that is left": 2.99}}, "trials_in_r²SCAN": [{"kick_eV": 10.1, "outcome": "the Ga turned back", "after_fs": 396, "steps_calculated": 144, "highest_rise_Å": 4.33, "gained_by_changes_of_spin_state_eV": 0.02, "drift_of_the_total_energy_%_of_the_kick": 3.8}, {"kick_eV": 11.88, "outcome": "GaF₃ comes clear, but would fall back", "after_fs": 290, "steps_calculated": 117, "highest_rise_Å": 5.09, "binding_that_remains_eV": 0.19, "spare_eV": -0.1, "gained_by_changes_of_spin_state_eV": 0.01, "drift_of_the_total_energy_%_of_the_kick": 3.8}, {"kick_eV": 12.53, "outcome": "GaF₃ leaves", "after_fs": 274, "steps_calculated": 112, "highest_rise_Å": 5.6, "binding_that_remains_eV": 0.19, "spare_eV": 0.56, "gained_by_changes_of_spin_state_eV": 0.03, "drift_of_the_total_energy_%_of_the_kick": 3.0}, {"kick_eV": 13.22, "outcome": "GaF₃ leaves", "after_fs": 276, "steps_calculated": 119, "highest_rise_Å": 6.0, "kinetic_energy_along_the_normal_eV": 1.37, "binding_that_remains_eV": 0.22, "spare_eV": 1.03, "gained_by_changes_of_spin_state_eV": 0.04, "drift_of_the_total_energy_%_of_the_kick": 1.5}, {"kick_eV": 14.22, "outcome": "GaF₄ leaves", "after_fs": 251, "steps_calculated": 108, "highest_rise_Å": 6.04, "kinetic_energy_along_the_normal_eV": 1.77, "binding_that_remains_eV": 0.88, "spare_eV": 0.77, "gained_by_changes_of_spin_state_eV": 0.01, "drift_of_the_total_energy_%_of_the_kick": 1.4}, {"kick_eV": 15.0, "outcome": "GaF₄ leaves", "after_fs": 192, "steps_calculated": 97, "highest_rise_Å": 5.08, "kinetic_energy_along_the_normal_eV": 2.57, "binding_that_remains_eV": 1.71, "spare_eV": 0.72, "gained_by_changes_of_spin_state_eV": 0.02, "drift_of_the_total_energy_%_of_the_kick": 1.5}, {"kick_eV": 22.02, "outcome": "GaF₂ leaves", "after_fs": 91, "steps_calculated": 58, "highest_rise_Å": 4.72, "kinetic_energy_along_the_normal_eV": 7.86, "binding_that_remains_eV": 0.43, "spare_eV": 7.39, "gained_by_changes_of_spin_state_eV": 0.01, "drift_of_the_total_energy_%_of_the_kick": 0.2}], "the_slowest_flight_that_left": {"about": "In r²SCAN, after the kick of 12.53 eV. The rise, the kinetic energy and the pull are along the normal, for the centre of mass of the kicked atoms with any ligands that hung on them, less any that have broken away. Their moment is that within the PAW spheres, which hold only part of it.", "columns": ["fs", "rise_Å", "kinetic_energy_eV", "the_cell's_potential_energy_eV", "pull_back_eV_per_Å", "moment_μB"], "rows": [[9.19, 0.52, 10.1, 2.08, 8.29, 0.0], [20.48, 1.05, 6.36, 3.04, 5.06, 0.0], [34.52, 1.58, 4.17, 5.04, 3.85, 0.0], [49.97, 2.04, 2.21, 5.33, 4.82, 0.0], [74.92, 2.52, 1.16, 6.33, 0.93, 0.0], [107.51, 3.03, 0.83, 8.31, -1.04, 0.0], [148.28, 3.51, 0.67, 8.16, -4.49, 0.0], [170.08, 4.05, 3.87, 7.18, 2.69, 0.0], [189.74, 4.52, 0.94, 8.36, 0.25, 0.0], [213.52, 5.0, 1.61, 9.9, 3.15, 0.0], [264.08, 5.51, 0.27, 9.26, 0.05, 0.0]], "hardest_pull_eV_per_Å": 9.3, "at_a_rise_of_Å": 4.3, "as_GaF₃_comes_clear": {"angle_from_the_normal_deg": 4, "kinetic_energy_of_its_sideways_motion_eV": 0.0, "kinetic_energy_of_its_rotation_and_vibration_eV": 1.25, "kinetic_energy_of_the_slab_eV": 2.8, "largest_move_of_an_atom_of_the_slab_Å": 2.97}}, "least_energy_of_a_particle_that_could_give_the_kick": {"about": "By the kinematics of one elastic head-on collision, from the r²SCAN threshold. They hold only for one direct hit from behind the atom, as by an electron that has crossed a thin foil, and aren't thresholds for a plasma's ions.", "an_ion_eV": {"He": 58.3, "Ne": 17.2, "Ar": 12.9, "Kr": 12.1, "Xe": 13.2}, "an_electron_keV": 295.0}, "tests_of_the_method": {"The frozen removal energy in r²SCAN on a shifted 2×2 mesh": {"eV": 15.54, "difference_eV": 0.03, "difference_%": 0.2}}, "structure": {"about": "In Å, with atoms counted from 0.", "cell": [[11.595, 0.0, 0.0], [-2.913, 11.854, 0.0], [0.0, 0.0, 24.6]], "symbols": ["F", "F", "F", "F", "F", "F", "F", "F", "Ga", "Ga", "Ga", "Ga", "F", "F", "F", "F", "Ga", "Ga", "Ga", "Ga", "O", "O", "O", "O", "F", "F", "F", "F", "O", "O", "O", "O", "O", "O", "O", "O", "Ga", "Ga", "Ga", "Ga", "Ga", "Ga", "Ga", "Ga", "O", "O", "O", "O", "O", "O", "Ga", "Ga", "O", "O", "O", "O", "Ga", "Ga", "Ga", "Ga", "O", "O", "O", "Ga", "Ga", "O", "O", "O", "O", "Ga", "Ga", "Ga", "Ga", "O", "O", "O", "O", "Ga", "Ga", "F", "F", "Ga", "Ga", "O", "O", "Ga", "Ga", "O", "O", "O", "O", "Ga", "Ga", "Ga", "Ga", "O", "O", "O", "Ga", "Ga", "O", "O", "O", "O", "Ga", "Ga", "Ga", "Ga", "O", "O", "O", "O", "O", "Ga", "Ga", "Ga", "Ga", "O", "O", "O", "O", "F", "F", "O", "F", "F", "F", "F", "F", "F", "F", "F", "F", "F", "F", "F"], "positions": [[8.244, 10.016, 2.0], [0.421, 1.846, 2.002], [6.208, 1.847, 2.006], [2.45, 10.017, 2.001], [1.438, 5.93, 2.186], [7.235, 5.93, 2.186], [10.134, 5.93, 2.371], [4.337, 5.929, 2.371], [0.072, 5.023, 3.224], [8.6, 6.838, 3.224], [2.802, 6.839, 3.224], [5.868, 5.022, 3.224], [7.126, 11.844, 3.573], [1.545, 0.019, 3.572], [7.342, 0.02, 3.572], [1.327, 11.842, 3.574], [7.489, 9.884, 3.566], [1.18, 1.976, 3.566], [6.975, 1.976, 3.567], [1.692, 9.885, 3.566], [7.253, 3.825, 3.608], [1.418, 8.035, 3.608], [7.216, 8.034, 3.609], [1.456, 3.826, 3.609], [10.237, 3.793, 3.646], [-1.565, 8.067, 3.646], [4.232, 8.066, 3.645], [4.438, 3.794, 3.647], [0.161, 9.838, 4.921], [5.959, 9.839, 4.92], [8.508, 2.022, 4.923], [2.711, 2.022, 4.922], [0.003, 5.939, 4.832], [8.669, 5.922, 4.832], [5.8, 5.938, 4.832], [2.871, 5.923, 4.832], [-0.009, 7.841, 4.893], [8.68, 4.019, 4.893], [5.79, 7.84, 4.894], [2.882, 4.02, 4.894], [-1.396, 10.79, 5.053], [10.066, 1.071, 5.054], [4.402, 10.79, 5.053], [4.268, 1.071, 5.055], [8.567, 10.038, 5.085], [0.104, 1.822, 5.086], [5.9, 1.823, 5.087], [2.77, 10.037, 5.085], [-1.284, 7.899, 6.393], [9.956, 3.969, 6.386], [-0.033, 4.853, 6.335], [8.695, 7.009, 6.336], [-1.368, 11.777, 6.615], [10.062, 0.063, 6.605], [1.333, 8.006, 6.491], [7.336, 3.865, 6.479], [1.35, 1.843, 6.538], [7.344, 9.995, 6.574], [5.687, 7.768, 8.023], [3.004, 4.084, 7.931], [8.573, 2.083, 7.972], [0.124, 9.753, 8.054], [2.832, 5.993, 7.915], [4.342, 1.079, 8.17], [4.342, 10.813, 8.142], [5.929, 1.969, 8.044], [2.756, 9.907, 7.999], [4.354, 7.909, 9.489], [4.259, 4.006, 9.422], [5.846, 4.939, 9.543], [2.859, 6.887, 9.513], [7.187, 2.024, 9.479], [1.603, 9.828, 9.49], [7.232, 0.067, 9.639], [1.39, 11.797, 9.676], [7.426, 3.947, 9.538], [1.285, 7.904, 9.636], [4.472, 8.916, 11.103], [3.26, 3.783, 10.985], [5.796, 5.848, 11.043], [2.776, 5.76, 10.947], [5.832, -0.061, 11.112], [5.816, 11.975, 11.094], [-7.053, 7.87, 6.427], [4.151, 3.983, 6.391], [-5.836, 4.876, 6.363], [2.926, 7.012, 6.349], [-7.181, 11.813, 6.584], [4.256, 0.064, 6.606], [-4.46, 8.015, 6.467], [1.539, 3.849, 6.478], [-4.454, 1.87, 6.541], [1.528, 10.009, 6.534], [-0.137, 7.774, 7.918], [-2.806, 4.091, 7.921], [2.779, 2.074, 7.976], [-5.71, 9.792, 8.007], [-2.914, 5.993, 7.897], [-1.458, 1.078, 8.169], [-1.461, 10.76, 8.179], [0.15, 1.941, 8.047], [-3.069, 9.92, 8.092], [-1.33, 7.82, 9.488], [-1.546, 3.966, 9.406], [0.03, 4.842, 9.43], [-2.974, 6.985, 9.457], [1.401, 2.031, 9.472], [-4.392, 9.8, 9.549], [1.473, 0.012, 9.698], [-4.329, 11.831, 9.683], [1.617, 3.942, 9.488], [-4.502, 7.928, 9.399], [-5.717, 10.063, 10.901], [-0.171, 7.842, 10.939], [-2.637, 3.784, 10.937], [0.026, -0.03, 11.078], [0.011, 12.032, 11.074], [0.041, 5.875, 7.904], [2.722, 2.004, 10.826], [5.819, 5.863, 7.938], [5.597, 13.823, 10.833], [-1.428, 11.75, 12.277], [-1.912, 3.994, 12.508], [2.89, 9.937, 10.872], [0.038, 1.881, 10.858], [0.034, 5.896, 10.94], [-0.387, 7.965, 12.648], [4.338, 0.034, 12.296], [3.832, 3.931, 12.62], [4.342, 11.861, 12.336], [5.774, 1.844, 10.85], [7.306, 11.964, 12.309], [0.098, 9.905, 10.839], [-2.965, 9.932, 10.888], [-2.892, 5.844, 10.884], [4.192, 7.907, 12.493]], "held_atoms": [0, 1, 2, 3, 4, 5, 6, 7, 8, 9, 10, 11, 12, 13, 14, 15, 16, 17, 18, 19, 20, 21, 22, 23, 24, 25, 26, 27, 28, 29, 30, 31, 32, 33, 34, 35, 36, 37, 38, 39, 40, 41, 42, 43, 44, 45, 46, 47], "kicked_atoms": [115], "direction_of_the_kick": [0, 0, 1], "moves_of_over_0.2_Å_by_the_end_of_the_trial_at_12.53_eV": {"Ga 78": [-0.23, -0.04, -0.02], "F 79": [-0.21, 0.08, -0.04], "Ga 82": [0.23, -0.01, 0.15], "Ga 106": [0.05, -0.18, -0.07], "Ga 115": [-0.02, 0.17, 5.6], "O 118": [-0.4, -0.09, 0.2], "F 121": [-0.05, -0.9, 4.79], "F 124": [0.69, 0.08, 5.29], "F 126": [0.26, -0.02, 0.05], "F 128": [-0.1, -0.16, -0.07], "F 131": [-0.19, 0.01, 5.07], "F 133": [-1.41, 1.53, 2.12]}}, "run_times": ["r²SCAN relaxation in VASP (136 atoms): 2,254 s on 32 vCPUs (AMD EPYC).", "single point in VASP (r²SCAN), 10 runs (131 to 136 atoms): 112 to 2,905 s each on 32 vCPUs (AMD EPYC, Intel Xeon).", "single points of a free atom or molecule in VASP, in several spin states (r²SCAN), 7 runs (1 to 5 atoms): 47 to 223 s each on 16 vCPUs (AMD EPYC, Intel Xeon).", "a leg of a r²SCAN trajectory in VASP, 39 runs (136 atoms): 1,405 to 7,625 s each on 32 vCPUs (AMD EPYC, Intel Xeon).", "single points in VASP (r²SCAN, r²SCAN+rVV10, PBEsol, RPBE), 2 runs (135 to 136 atoms): 411 to 2,932 s each on 32 vCPUs (AMD EPYC, Intel Xeon).", "single points of a free atom or molecule in VASP, in several spin states (r²SCAN, r²SCAN+rVV10, PBEsol, RPBE) (1 atoms): 77 s on 16 vCPUs (AMD EPYC).", "r²SCAN single point in VASP, with Bader's charges by critic2 (136 atoms): 145 s on 32 vCPUs (AMD EPYC).", "single points in VASP (r²SCAN, HSE06), 2 runs (135 to 136 atoms): 1,221 to 4,805 s each on 32 vCPUs (Intel Xeon).", "single points of a free atom or molecule in VASP, in several spin states (r²SCAN, HSE06) (1 atoms): 73 s on 16 vCPUs (AMD EPYC)."]}